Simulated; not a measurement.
{"formula": "Ba6Y2PtRu3O18", "space_group": "P3m1", "property": "electric field gradients and quadrupole couplings", "method": {"name": "r²SCAN", "program": "dft", "known_error": "In our tests on 74 crystals, none a known magnet or with a U, 83 quadrupole couplings lay typically 10% from the measured ones, but small ones can be far off, and in four salts with nearly degenerate d orbitals Fe's Mössbauer splittings were mostly 1.6 to 3 times too large."}, "notes": ["The gradients are for atoms at rest. Vzz is the tensor's principal value of largest size. A coupling is the size of eQVzz/h, for the isotope's tabulated quadrupole moment Q (Stone, IAEA, INDC(NDS)-0833, 2021). A site's number counts its element's sites in the structure's order.", "Spin–orbit coupling is left out, which can move the gradients at and beside Pt. In our tests it moved some heavy elements' by next to nothing, and Bi's in Bi₂Se₃ by over half.", "The remaining notes are on the crystal's structure and ground state.", "The magnetic orders were compared without spin–orbit coupling, which is strong on Ru, and can change which is lowest.", "r²SCAN can choose the wrong magnetic order, or give one to a crystal that really has none."], "caution": "The crystal's structure or ground state is in some doubt; see the notes after the results.", "values": {"sites": {"Ba1": {"Vzz_1e21_V_per_m2": 2.07, "asymmetry": 0.06, "isotope": "137Ba", "quadrupole_coupling_size_MHz": 11.8, "highest_NQR_line_MHz": 5.91}, "Ba2": {"Vzz_1e21_V_per_m2": 3.13, "asymmetry": 0.04, "isotope": "137Ba", "quadrupole_coupling_size_MHz": 17.9, "highest_NQR_line_MHz": 8.94}, "Ba3": {"Vzz_1e21_V_per_m2": 0.69, "asymmetry": 0.04, "isotope": "137Ba", "quadrupole_coupling_size_MHz": 3.93, "highest_NQR_line_MHz": 1.96}, "Ba4": {"Vzz_1e21_V_per_m2": 1.58, "asymmetry": 0.01, "isotope": "137Ba", "quadrupole_coupling_size_MHz": 8.99, "highest_NQR_line_MHz": 4.5}, "Ba5": {"Vzz_1e21_V_per_m2": 5.76, "asymmetry": 0.0, "isotope": "137Ba", "quadrupole_coupling_size_MHz": 32.9, "highest_NQR_line_MHz": 16.4}, "Ba6": {"Vzz_1e21_V_per_m2": 1.56, "asymmetry": 0.05, "isotope": "137Ba", "quadrupole_coupling_size_MHz": 8.91, "highest_NQR_line_MHz": 4.46}, "Y1": {"Vzz_1e21_V_per_m2": 0.44, "asymmetry": 0.1}, "Y2": {"Vzz_1e21_V_per_m2": 0.37, "asymmetry": 0.34}, "Pt": {"Vzz_1e21_V_per_m2": null}, "Ru1": {"Vzz_1e21_V_per_m2": -0.184, "asymmetry": 0.19, "isotope": "101Ru", "quadrupole_coupling_size_MHz": 2.05, "highest_NQR_line_MHz": 0.61}, "Ru2": {"Vzz_1e21_V_per_m2": -8.7, "asymmetry": 0.02, "isotope": "101Ru", "quadrupole_coupling_size_MHz": 96.8, "highest_NQR_line_MHz": 29.0}, "Ru3": {"Vzz_1e21_V_per_m2": -10.9, "asymmetry": 0.12, "isotope": "101Ru", "quadrupole_coupling_size_MHz": 121, "highest_NQR_line_MHz": 36.3}, "O1": {"Vzz_1e21_V_per_m2": 11.2, "asymmetry": 0.02, "Vzz_axis": "along its bonds to Pt and Y", "isotope": "17O", "quadrupole_coupling_size_MHz": 6.96, "highest_NQR_line_MHz": 2.09}, "O2": {"Vzz_1e21_V_per_m2": 5.18, "asymmetry": 0.22, "Vzz_axis": "towards a neighbouring Ru", "isotope": "17O", "quadrupole_coupling_size_MHz": 3.21, "highest_NQR_line_MHz": 0.953}, "O3": {"Vzz_1e21_V_per_m2": -8.61, "asymmetry": 0.67, "Vzz_axis": "at right angles to c", "isotope": "17O", "quadrupole_coupling_size_MHz": 5.33, "highest_NQR_line_MHz": 1.49}, "O4": {"Vzz_1e21_V_per_m2": -5.35, "asymmetry": 0.11, "Vzz_axis": "at right angles to c", "isotope": "17O", "quadrupole_coupling_size_MHz": 3.31, "highest_NQR_line_MHz": 0.991}, "O5": {"Vzz_1e21_V_per_m2": 5.68, "asymmetry": 0.34, "Vzz_axis": "towards a neighbouring Ru", "isotope": "17O", "quadrupole_coupling_size_MHz": 3.52, "highest_NQR_line_MHz": 1.03}, "O6": {"Vzz_1e21_V_per_m2": 5.15, "asymmetry": 0.38, "Vzz_axis": "towards a neighbouring Ru", "isotope": "17O", "quadrupole_coupling_size_MHz": 3.19, "highest_NQR_line_MHz": 0.931}}}, "structure": {"cell": {"a": 5.902, "c": 14.611}, "sites": [["Ba", "1a", 0, 0, 0], ["Ba", "1a", 0, 0, 0.4937], ["Ba", "1b", "1/3", "2/3", 0.1557], ["Ba", "1b", "1/3", "2/3", 0.8526], ["Ba", "1c", "2/3", "1/3", 0.3418], ["Ba", "1c", "2/3", "1/3", 0.6539], ["Y", "1a", 0, 0, 0.2472], ["Y", "1a", 0, 0, 0.751], ["Pt", "1b", "1/3", "2/3", 0.409], ["Ru", "1b", "1/3", "2/3", 0.5914], ["Ru", "1c", "2/3", "1/3", 0.0846], ["Ru", "1c", "2/3", "1/3", 0.9097], ["O", "3d", 0.1747, 0.8253, 0.3314], ["O", "3d", 0.1758, 0.8242, 0.6611], ["O", "3d", 0.4847, 0.5153, 0.5013], ["O", "3d", 0.5112, 0.4888, 0.9965], ["O", "3d", 0.8245, 0.1755, 0.1562], ["O", "3d", 0.824, 0.176, 0.8362]], "relaxed_in": "r²SCAN", "starting_structure": "a calculated one from the Materials Project"}, "ground_state": {"method": "r²SCAN", "program": "dft", "energy_above_hull_meV_per_atom": 3, "magnetic_order": "antiferromagnetic"}, "notes_on_the_results": {"notes": ["In 10²¹ V/m², Vzz comes out as +0.91 (asymmetry 0.28) at Pt. That isn't given as a value, since it's what is left of large parts that cancel, on which our codes have disagreed.", "By Löwdin's projections, O1's p orbital along the axis of Vzz holds 1.47 electrons, and the two across it 1.75 each on average; O3's p orbital along the axis of Vzz holds 1.77 electrons, and the two across it 1.58 each on average; O5's p orbital along the axis of Vzz holds 1.54 electrons, and the two across it 1.70 each on average. These counts move charge from anions to cations, so they compare only between sites with like neighbours, and to about 0.03 electron. In our tests such counts followed large changes of a gradient, but not always those of about 10%.", "The gradients are those of the magnetic state, whose order, uneven filling of the orbitals or slight distortion can give a site a gradient or an asymmetry that the structure's symmetry forbids. Where it makes a site's atoms differ, the largest is given. Vzz runs from +4.98 to +5.15 at O6. An NQR line leaves out the hyperfine field of that order, which would split it.", "The remaining notes are on the crystal's structure and ground state.", "Without a U, the gap in r²SCAN of a compound with moments on an open d shell can be several times too narrow."]}, "run_times": {"this_property": ["r²SCAN single point with electric field gradients (60 atoms, 72 k-points, spin-polarised): 6.8 min on 16 vCPUs (AMD EPYC).", "r²SCAN single point (60 atoms, 72 k-points, spin-polarised): 8.3 min on 16 vCPUs (AMD EPYC).", "Together these used 4.0 vCPU-hours."]}}